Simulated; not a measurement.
{"property": "binding of a point defect to a dislocation", "host": "GaP", "host_structure": "zinc-blende", "dislocation": "Lomer edge dislocation", "burgers_vector": "1/2⟨110⟩, 3.86 Å long", "line": "⟨110⟩", "glide_plane": "{001}", "core": "Ga core", "form": "5/7 ring (rings as seen along the line)", "defect": "Mg in place of Ga", "series": ["Substitutes for Ga, and its vacancy, at the Lomer edge dislocation (Ga core) in GaP, by defect", "Mg in place of Ga at the dislocations of GaP, by dislocation"], "definition": "The defect's energy in the perfect crystal less that at its best place found at the core, each over the same cell without it, so that a positive value means attraction. The defect is defined by the atoms added and removed, and may take any shape. The main value has the Fermi level at the middle of each method's own gap, and on each side the charge that HSE06 makes stable there, among those found. The cores' own bands keep their filling.", "cell": "A periodic cell of 560 atoms, 15.4 Å long along the line, has two straight dislocations of opposite sign. Each lies 19 Å from the nearest other, and the cell was strained to cancel its mean stress, except along the line. The two cores are chemically unlike, and can carry opposite charges, which shifts each one's electrostatic potential. One dislocation takes the defect.", "method": "Plane-wave PAW DFT in our DFT code, at 0 K, with no vibrations or spin–orbit coupling. Every run has a cutoff of 330 eV (the middle of its fade, and below the program's default for many elements) and Gaussian smearing of 0.01 eV. r²SCAN relaxed the structures, at its own lattice. The values in HSE06 and a dielectric-dependent r²SCAN hybrid (10.7% exact exchange, which is 1/ε∞ in r²SCAN) are single points on those. Each supercell's energy follows our DFT code's search for lower electronic states, magnetic ones included. The reference is a perfect supercell of 576 atoms with the same length along the line. Forces are under 0.02 eV/Å, at the k-point (¼, ¼, ¼). Charged cells have Kumagai and Oba's correction, with r²SCAN's static permittivity (a mean of 11.4), and the two cells are aligned by the potential at the atoms farthest from the cores. A charge counts only where our own test finds its carriers bound to the defect, and not spread through the cell or along a core. A carrier that only a hybrid's own relaxation would trap is missed.", "search": "At the core the learned potential PET-MAD made 54 relaxations, from unlike sites and from random leaps. At each charge of the main search another learned potential relaxed 32 starts. DFT relaxed 25 structures: the lowest of those and some sites picked for their strain or bonding, and at other charges its own lowest and some with a bond opened. The perfect crystal was searched likewise, with 3 in DFT.", "known_errors": "This kind of calculation missed its small check against measurements. In Si, r²SCAN binds neutral O 44% and neutral B 90% more strongly than measured, and neutral Au 53% more weakly, though measurements average over sites. A weaker check of sites, mostly against images of nitride alloys, passed with 9 of 10: in eight cases in GaN, AlN and diamond (four from one experiment) r²SCAN puts the solute on the observed side of the core, as its size alone would, and in GaN it picks the dislocation that gathers more Al, but not the one that gathers more Mg. Binding energies in other hosts, and the charge levels, are unchecked. In 15 repeats, a cell with 1.8 times the atoms changed r²SCAN's binding by 0.025 eV (3%) on average, and by up to 0.08 eV (20%) for a charged dopant in GaAs. In 5, a longer line changed it by 0.016 eV (1%) on average. In 29 random cases, two searches from different seeds, one twice as wide and neither with exchanges of atoms, gave main values within 0.05 eV in 25. For a vacancy and an interstitial in SiC they differed by 0.6 and 0.7 eV (19 and 66%). In 6 cases the energy at some charge differed by over 0.1 eV, so the other charges and the levels are less sure. On 67 bindings in 14 semiconductors, r²SCAN in VASP differed by 0.024 eV (2%) on average, and at most by 0.18 eV (43%), for Cu in InP. That leaves out five in which VASP ended in another spin state, and those in which it gave no value. In 58 tests of r²SCAN, PBEsol and RPBE on small cells, these settings gave forces within 0.5% of those at 600 eV with the default cores.", "doubts": ["A charged defect's binding here includes the electrostatic potential of a charged line, which depends on the distance to the other core, and in a real crystal on its screening.", "Some of these results are doubtful; see the notes after them."], "charge": {"at_the_core": -1, "in_the_perfect_crystal": -1}, "binding_energy_eV": {"r²SCAN": 0.49, "HSE06": 0.48, "dielectric-dependent r²SCAN hybrid": 0.49}, "agreement": "All find attraction. They span 0.01 eV, or 2% of their mean size.", "by_charge": {"+3": {"r²SCAN at the core": "4 P at 2.56–2.57 Å, 0.0 μB, but not stable while the clean core is neutral, so the core itself may hold these carriers", "r²SCAN in the perfect crystal": "not calculated"}, "+2": {"r²SCAN at the core": "4 P at 2.56–2.58 Å, 1.0 μB, but not stable while the clean core is neutral, so the core itself may hold these carriers", "r²SCAN in the perfect crystal": "not calculated"}, "+1": {"r²SCAN at the core": "4 P at 2.49–2.64 Å, 0.0 μB", "r²SCAN in the perfect crystal": "leaves holes in a band"}, "0": {"r²SCAN at the core": "4 P at 2.55–2.59 Å, 1.0 μB", "r²SCAN in the perfect crystal": "leaves holes in a band"}, "−1": {"r²SCAN at the core": "4 P at 2.55–2.59 Å, 0.0 μB", "r²SCAN in the perfect crystal": "4 P at 2.46 Å, 0.0 μB", "binding_eV": {"r²SCAN": 0.49, "HSE06": 0.48}}}, "charge_levels": {"about": "Transitions between the charges that count, in eV above the perfect crystal's valence edge, so with no shallow, hydrogen-like ones. HSE06 has only the charges that r²SCAN makes stable, or nearly so, in or near its gap, at the core or in the crystal. The core's are given only within the window in which the clean core stays neutral, as judged by the clean array's bands and by opening a bond to trap two carriers.", "r²SCAN": {"crystal's_gap": 1.85, "in_the_perfect_crystal": "none found", "window": [0.34, 1.14], "at_the_core": {"+1/−1": 0.42}, "binding_eV_with_the_Fermi_level_at_the_window's_ends": [0.64, 0.49]}, "HSE06": {"crystal's_gap": 2.23, "in_the_perfect_crystal": "none found", "window": [0.5, 1.59], "at_the_core": {"+1/−1": 0.72}, "binding_eV_with_the_Fermi_level_at_the_window's_ends": [0.92, 0.48]}}, "by_place": {"about": "r²SCAN's binding at each unlike place that it relaxed, with the charge −1 there and in the perfect crystal. ", "columns": ["x from the core's middle (Å)", "y", "the clean site's volume (% over the crystal's)", "nearest atoms", "binding (eV)"], "rows": [[0.0, 3.9, 11.0, "4 P at 2.55–2.59 Å", 0.49], [2.2, 1.3, 10.5, "4 P at 2.50–2.66 Å", 0.4], [-4.7, -1.4, 1.1, "4 P at 2.46–2.55 Å", 0.15], [-9.6, 7.0, 0.0, "4 P at 2.44–2.48 Å", 0.03, "between the dislocations"], [0.0, -4.4, -10.6, "4 P at 2.40–2.41 Å", -1.22], [1.3, -1.7, 3.7, "3 P + 1 Ga at 2.41–2.52 Å", -1.35]]}, "structures_in_r²SCAN": {"about": "Of the main states. Atoms are given in Å from the guest, with z along the line, and at the core y normal to {001}. The crystal's nearest neighbours are 2.36 Å apart. A Löwdin charge depends on its basis, and suits only a comparison of the two places.", "clean_core": {"period_ang": 3.86, "in_7.71_ang_of_line": {"rings_of_3_4_5_or_7_atoms": {"5": 4, "7": 4}, "atoms_without_their_four_usual_neighbours": {"Ga bonded to 1 Ga and 3 P": 4}}, "shortest_and_longest_bonds_ang": {"Ga–P": [2.27, 2.62], "Ga–Ga": [2.42, 2.42]}, "least_and_greatest_bond_angle_deg": [99, 133]}, "at_the_core": {"ang_from_the_core's_middle": 3.9, "side": "away from the extra half-plane (stretched)", "clean_site's_Voronoi_volume_percent_over_the_crystal's": 11.0, "clean_site's_neighbours": {"P": 4}, "electron's_potential_energy_at_the_clean_site_over_the_far_atoms'_eV": 0.03, "nearest_atoms": "4 P at 2.55–2.59 Å", "ang_off_its_site": 0.01, "host_atoms_that_moved_over_0.3_bonds": 0, "Lowdin_charge_e": 1.42, "moment_added_to_the_cell_muB": 0.0, "charge_correction_eV": 0.06, "atoms": ["Mg 0.00 0.00 0.00", "P 0.00 -1.57 -2.01", "P 0.00 -1.57 2.01", "P -2.04 1.60 0.00", "P 2.04 1.60 0.00", "Ga 0.00 -0.04 3.84", "Ga 0.00 -0.04 -3.85", "Ga -2.30 -2.63 1.95", "Ga 2.30 -2.63 1.95", "Ga -2.30 -2.63 -1.95", "Ga 2.30 -2.63 -1.95", "Ga -1.97 2.99 -1.92", "Ga 1.97 2.99 -1.92", "Ga -1.97 2.99 1.91", "Ga 1.97 2.99 1.91", "Ga -4.06 0.30 0.00", "Ga 4.06 0.30 0.00"]}, "in_the_perfect_crystal": {"nearest_atoms": "4 P at 2.46 Å", "ang_off_its_site": 0.0, "host_atoms_that_moved_over_0.3_bonds": 0, "Lowdin_charge_e": 1.44, "moment_added_to_the_cell_muB": 0.0, "charge_correction_eV": 0.06, "atoms": ["Mg 0.00 0.00 0.00", "P 1.17 -0.82 2.00", "P 1.17 -0.82 -2.00", "P -2.32 -0.82 0.00", "P 0.00 2.46 0.00", "Ga 0.03 -0.02 3.86", "Ga 0.03 -0.02 -3.86", "Ga -3.36 -0.02 1.92", "Ga -3.36 -0.02 -1.92", "Ga -1.10 3.17 1.92", "Ga -1.10 3.17 -1.92", "Ga -2.25 -3.15 0.00", "Ga 2.22 3.17 0.00", "Ga 1.13 -3.15 -1.95", "Ga 3.34 -0.02 -1.95", "Ga 1.13 -3.15 1.95", "Ga 3.34 -0.02 1.95"]}}, "notes_on_the_results": {"doubts": ["So whatever happens over about 5 Å from a core may owe more to the cell than to a lone dislocation."]}, "run_times": ["r²SCAN relaxation of the host alone in the dipole's cell, with a search for lower electronic states, in our DFT code (560 atoms): 37 s on one H200.", "a search of a defect's sites and shapes, with the learned potential PET-MAD, 2 runs (560 to 576 atoms): 211 to 217 s each on 16 vCPUs (AMD EPYC).", "r²SCAN relaxation of the defect in the dipole's cell, with a search for lower electronic states, in our DFT code, 25 runs (560 atoms): 42 to 148 s each on one H100.", "relaxations with a learned potential, and not DFT, 8 runs (560 to 576 atoms): 3 to 10 s each on one shared H100.", "r²SCAN relaxation of the host after the guest has left, in the dipole's cell, with a search for lower electronic states, in our DFT code, 3 runs (560 atoms): 52 to 56 s each on one H100.", "HSE06 single point of the defect in the dipole's cell, with a search for lower electronic states, in our DFT code, 5 runs (560 atoms): 95 to 99 s each on one H100.", "HSE06 single point of the host alone in the dipole's cell, with a search for lower electronic states, in our DFT code (560 atoms): 84 s on one H200.", "r²SCAN relaxation of carriers that the clean core traps, in the dipole's cell, with a search for lower electronic states, in our DFT code (560 atoms): 41 s on one H200.", "HSE06 single point of carriers that the clean core traps, in the dipole's cell, with a search for lower electronic states, in our DFT code (560 atoms): 81 s on one H100.", "r²SCAN relaxation of carriers that the clean core traps, in the dipole's cell, with a search for lower electronic states, in our DFT code (560 atoms): 63 s on one H100.", "dielectric-dependent r²SCAN hybrid single point of the defect in the dipole's cell, with a search for lower electronic states, in our DFT code (560 atoms): 116 s on one H100.", "dielectric-dependent r²SCAN hybrid single point of the host alone in the dipole's cell, with a search for lower electronic states, in our DFT code (560 atoms): 104 s on one H200.", "r²SCAN relaxation of the host alone in the perfect supercell, with a search for lower electronic states, in our DFT code (576 atoms): 35 s on one H200.", "r²SCAN relaxation of the defect in the perfect supercell, with a search for lower electronic states, in our DFT code, 3 runs (576 atoms): 42 to 76 s each on one H100.", "HSE06 single point of the defect in the perfect supercell, with a search for lower electronic states, in our DFT code (576 atoms): 107 s on one H100.", "HSE06 single point of the host alone in the perfect supercell, with a search for lower electronic states, in our DFT code (576 atoms): 79 s on one H200.", "dielectric-dependent r²SCAN hybrid single point of the defect in the perfect supercell, with a search for lower electronic states, in our DFT code (576 atoms): 123 s on one H100.", "dielectric-dependent r²SCAN hybrid single point of the host alone in the perfect supercell, with a search for lower electronic states, in our DFT code (576 atoms): 112 s on one H200."]}